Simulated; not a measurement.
{"material": "amorphous Y₅₅Al₃₈Hf₇ oxide", "family": "amorphous high-κ oxides", "design": {"base": "Y", "second": "Al", "second_percent": 38, "third": "Hf", "third_percent": 7, "fourth": null, "fourth_percent": 0, "nitrogen": 0}, "nominal_atomic_percent": {"Al": 14.99, "Hf": 2.76, "O": 60.55, "Y": 21.7}, "method": "One cell of this glass, which learned potentials quenched from the melt and DFT then relaxed. One cell's values scatter about the glass's. Springs kept the hot anions from pairing. So fast a quench leaves more disorder than a real glass has, and the composition may really crystallise or unmix. VASP then calculated the cells in r²SCAN+rVV10 at one k-point, without spin. A cell counts as relaxed if no force is over 0.15 eV/Å. A learned potential proposes how the ions follow a strain or a field, and directions in which it slides are pinned. That can leave one cell's modulus a fifth too high. The moduli are Voigt's averages, an upper bound. Neighbours are counted within 1.32 times the cation's usual distance to its three nearest anions, and their means are over the cations. The mean bond length averages each kind of bond's median. The formation energy is from the elements' crystals and molecules, whose runs had their own cutoff and k-meshes, with no correction. The electrons' responses are plain r²SCAN's. The spectrum is of independent electrons on a finer mesh, with the empty bands raised by HSE06's shift. Tauc's line is fitted where α is 30,000 to 200,000 per cm, and no gap is given where it ends well below the cells' lowest transitions. The index is at 633 nm, from ε∞ in a finite field, with that spectrum's dispersion.", "check_against_measurements": {"summary": "Against measurements on dense films and bulk glasses of oxides and oxynitrides, this method's mean error, and its root-mean-square error in a change, were: density 1% low and 5% (45 cases); Young's modulus 18% low and 21% (29 cases); index 1% high and 3% (34 cases); dielectric constant κ 3% low and 37% (76 cases); Tauc gap 13% low and 23% (31 cases, and 1 with no value). Over amorphous materials of all sorts, they were 1% high and 2% for 50 bond lengths, and 1% high and 13% for 53 coordination numbers. No formation energy or thermal conductivity was compared.", "properties": {"density": {"bar": "met", "least_change_taken_as_resolved": "12%"}, "Young's modulus": {"bar": "missed, with an error in a change of 21% (23% among films), against a bar of 11% and 64% for predicting no change", "least_change_taken_as_resolved": "26%"}, "refractive index": {"bar": "missed, with an error in a change of 4.1% among films, against a bar of 3.5% and 19% for predicting no change", "least_change_taken_as_resolved": "7%"}, "dielectric constant κ": {"bar": "missed, with an error in a change of 37% (45% among films), against a bar of 15% and 90% for predicting no change", "least_change_taken_as_resolved": "57%"}, "Tauc gap": {"bar": "missed, with an error in a change of 23%, against a bar of 9% and 39% for predicting no change", "least_change_taken_as_resolved": "26%"}, "mean bond length": {"bar": "missed, with an error in a change of 2.7% among films, against a bar of 2% and 22% for predicting no change", "least_change_taken_as_resolved": "4%"}, "mean coordination number": {"bar": "missed, with an error in a change of 13% (15% among films), against a bar of 10% and 69% for predicting no change", "least_change_taken_as_resolved": "17%"}}}, "atoms_in_the_cell": {"Al": 16, "Hf": 2, "O": 61, "Y": 22}, "density_g_per_cm3": 4.738, "youngs_modulus_gpa": 122.162, "mean_coordination": 5.625, "mean_bond_length_angstrom": 2.143, "formation_energy_ev_per_atom": -3.615, "static_dielectric_constant": 17.225, "refractive_index": 1.881, "tauc_gap_ev": 5.469, "bulk_modulus_gpa": 104.728, "shear_modulus_gpa": 46.784, "electronic_dielectric_constant": 3.456, "hse06_gap_between_levels_at_gamma_ev": 5.265, "failures": [], "structure_from_the_learned_potential": {"cubic_cell_side_angstrom": 10.931, "positions_angstrom": {"Al": [[9.669, 4.658, 2.296], [9.284, 7.385, 5.166], [8.616, 10.806, 8.153], [7.503, 8.388, 7.461], [2.301, 3.212, 7.939], [4.101, 8.21, 10.453], [9.069, 0.911, 5.457], [4.17, 0.712, 8.437], [7.046, 5.332, 7.841], [0.799, 4.035, 10.476], [6.262, 6.792, 5.474], [6.778, 2.316, 8.466], [0.905, 7.494, 3.772], [10.455, 10.05, 3.722], [3.482, 6.127, 4.954], [2.427, 1.693, 10.872]], "Hf": [[7.849, 8.021, 2.611], [3.919, 8.967, 6.685]], "O": [[4.944, 10.526, 7.324], [3.407, 1.869, 7.38], [1.92, 0.687, 1.335], [6.515, 2.382, 6.752], [5.474, 9.28, 10.628], [7.83, 1.277, 4.287], [10.327, 10.921, 8.676], [8.784, 6.301, 9.82], [4.744, 6.558, 10.24], [0.217, 9.332, 10.815], [3.757, 4.229, 8.31], [5.46, 0.969, 2.527], [10.275, 10.808, 2.137], [3.471, 6.956, 6.485], [7.896, 9.396, 8.905], [4.061, 9.503, 4.747], [6.2, 7.221, 1.736], [4.053, 4.696, 1.928], [6.511, 9.313, 3.324], [10.719, 5.095, 0.673], [6.091, 5.236, 6.327], [8.254, 10.651, 6.472], [6.187, 8.376, 6.236], [2.195, 5.208, 10.477], [1.505, 3.124, 0.937], [9.418, 2.974, 1.389], [2.523, 6.818, 3.677], [2.134, 9.872, 6.846], [8.69, 6.138, 1.83], [8.306, 1.518, 8.798], [3.293, 8.456, 1.084], [10.62, 0.404, 4.842], [7.539, 0.771, 0.643], [6.786, 4.046, 9.057], [9.037, 7.754, 6.834], [5.771, 3.488, 4.013], [5.054, 6.544, 4.224], [1.798, 2.265, 3.934], [1.097, 9.263, 3.772], [0.608, 7.331, 2.031], [5.515, 1.471, 9.296], [0.244, 4.363, 3.176], [9.357, 8.709, 3.96], [6.77, 6.986, 8.299], [1.166, 2.377, 6.706], [10.274, 3.975, 9.345], [3.27, 8.423, 8.893], [1.531, 2.605, 9.455], [1.22, 4.811, 7.463], [8.525, 8.664, 0.813], [3.048, 4.462, 5.081], [8.568, 4.93, 7.046], [2.973, 0.286, 9.723], [4.015, 2.277, 0.474], [6.605, 3.899, 0.906], [4.179, 1.449, 4.894], [0.648, 7.344, 8.991], [9.489, 2.475, 6.142], [10.862, 6.622, 4.99], [8.32, 4.108, 3.382], [7.746, 6.736, 4.468]], "Y": [[2.182, 0.761, 5.547], [0.354, 1.995, 2.37], [7.78, 3.641, 5.399], [10.424, 2.214, 8.116], [4.66, 3.294, 6.121], [6.268, 5.156, 2.661], [6.909, 7.652, 10.382], [4.567, 8.311, 2.923], [1.49, 9.551, 1.556], [8.509, 4.286, 10.658], [3.938, 2.534, 2.896], [1.927, 5.364, 1.796], [2.713, 6.225, 8.541], [7.441, 2.163, 2.338], [0.919, 4.015, 5.231], [10.22, 5.986, 7.975], [10.302, 7.231, 0.199], [5.902, 0.062, 4.796], [5.43, 0.442, 0.357], [4.641, 4.29, 10.605], [9.273, 10.594, 0.138], [1.258, 9.527, 8.852]]}}, "structure_relaxed_by_dft": {"cubic_cell_side_angstrom": 10.925, "positions_angstrom": {"Al": [[9.659, 4.655, 2.288], [9.276, 7.39, 5.173], [8.619, 10.82, 8.153], [7.491, 8.385, 7.474], [2.306, 3.188, 7.935], [4.098, 8.204, 10.447], [9.08, 0.951, 5.434], [4.176, 0.704, 8.431], [7.026, 5.332, 7.839], [0.801, 4.029, 10.479], [6.259, 6.794, 5.465], [6.768, 2.327, 8.455], [0.904, 7.501, 3.786], [10.452, 10.049, 3.724], [3.473, 6.115, 4.945], [2.428, 1.687, 10.873]], "Hf": [[7.857, 8.007, 2.612], [3.92, 8.951, 6.69]], "O": [[4.952, 10.509, 7.328], [3.425, 1.86, 7.371], [1.925, 0.685, 1.344], [6.522, 2.389, 6.738], [5.473, 9.27, 10.63], [7.827, 1.295, 4.279], [10.325, 0.017, 8.7], [8.778, 6.29, 9.813], [4.745, 6.554, 10.239], [0.222, 9.319, 10.804], [3.751, 4.219, 8.308], [5.448, 0.955, 2.519], [10.282, 10.789, 2.132], [3.46, 6.946, 6.478], [7.892, 9.409, 8.897], [4.056, 9.502, 4.753], [6.198, 7.219, 1.746], [4.043, 4.691, 1.93], [6.52, 9.301, 3.337], [10.712, 5.085, 0.687], [6.084, 5.237, 6.319], [8.287, 10.693, 6.466], [6.185, 8.376, 6.236], [2.189, 5.208, 10.477], [1.503, 3.114, 0.946], [9.411, 2.964, 1.381], [2.516, 6.815, 3.671], [2.138, 9.869, 6.851], [8.688, 6.145, 1.826], [8.307, 1.548, 8.785], [3.283, 8.452, 1.075], [10.627, 0.433, 4.815], [7.537, 0.765, 0.64], [6.765, 4.048, 9.05], [9.023, 7.756, 6.84], [5.764, 3.482, 4.002], [5.046, 6.546, 4.223], [1.8, 2.257, 3.924], [1.106, 9.272, 3.788], [0.591, 7.337, 2.046], [5.514, 1.477, 9.289], [0.23, 4.354, 3.187], [9.36, 8.703, 3.959], [6.76, 6.986, 8.303], [1.183, 2.334, 6.708], [10.277, 3.977, 9.353], [3.278, 8.413, 8.879], [1.535, 2.594, 9.461], [1.204, 4.77, 7.463], [8.526, 8.66, 0.814], [3.03, 4.452, 5.085], [8.556, 4.919, 7.063], [2.984, 0.281, 9.723], [4.014, 2.275, 0.476], [6.593, 3.895, 0.894], [4.186, 1.442, 4.884], [0.653, 7.336, 8.984], [9.533, 2.53, 6.079], [10.857, 6.63, 5.006], [8.295, 4.11, 3.351], [7.746, 6.733, 4.469]], "Y": [[2.202, 0.731, 5.523], [0.342, 1.987, 2.38], [7.769, 3.663, 5.378], [10.419, 2.235, 8.096], [4.656, 3.286, 6.101], [6.244, 5.154, 2.645], [6.906, 7.635, 10.396], [4.571, 8.317, 2.914], [1.48, 9.546, 1.56], [8.498, 4.267, 10.643], [3.917, 2.522, 2.885], [1.92, 5.359, 1.808], [2.706, 6.211, 8.532], [7.416, 2.167, 2.326], [0.89, 3.97, 5.241], [10.21, 5.983, 7.974], [10.3, 7.223, 0.2], [5.907, 0.055, 4.803], [5.426, 0.437, 0.356], [4.628, 4.284, 10.594], [9.274, 10.594, 0.132], [1.26, 9.525, 8.846]]}}, "run_times": ["melt and quench on the learned potential PET-MAD-S 1.6 (with VASP's single points, to correct its pressure), 6 runs (99 to 101 atoms): 6,534 to 8,631 s each on 4 vCPUs (AMD EPYC).", "r²SCAN+rVV10 relaxation in VASP, 6 runs (99 to 101 atoms): 526 to 882 s each on 16 vCPUs (AMD EPYC).", "r²SCAN response to a field in VASP, 4 runs (99 to 101 atoms): 889 to 2,184 s each on 16 vCPUs (AMD EPYC, Intel Xeon).", "r²SCAN+rVV10 force constants in VASP, 4 runs (99 to 101 atoms): 491 to 689 s each on 16 vCPUs (AMD EPYC, Intel Xeon).", "r²SCAN+rVV10 elastic constants in VASP, 6 runs (99 to 101 atoms): 767 to 2,277 s each on 16 vCPUs (AMD EPYC, Intel Xeon).", "HSE06 levels in VASP, 4 runs (99 to 101 atoms): 260 to 419 s each on 16 vCPUs (AMD EPYC, Intel Xeon).", "r²SCAN optical spectrum in VASP, 4 runs (99 to 101 atoms): 702 to 1,062 s each on 16 vCPUs (AMD EPYC, Intel Xeon)."]}